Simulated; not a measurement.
{"formula": "Cs2CdGeS4", "space_group": "Fddd", "property": "Bader charges", "method": {"name": "r²SCAN+rVV10, with Bader's analysis of the density", "program": "our DFT code", "known_error": "In our tests on over 100 crystals, our DFT code's and VASP's mean charges of an element differed by 0.01 e in the median, and by about 0.3 e at most, in perchlorates, where our DFT code's match a calculation with all the electrons."}, "notes": ["A Bader charge is not an oxidation state: in a salt it's usually smaller, and in an alloy it also counts how the atoms share the space.", "Our own script averages the atoms' charges, and gives any maximum of the density on a bond between two like atoms of a non-metal or metalloid to those atoms.", "The remaining notes are on the crystal's structure and ground state.", "The gap in r²SCAN+rVV10 is typically 20 to 30% too narrow, by our tests."], "structure": {"origin_choice": 2, "cell": {"a": 6.219, "b": 13.384, "c": 24.472}, "sites": [["Cs", "16g", 0.125, 0.125, 0.3019], ["Cd", "8a", 0.125, 0.125, 0.125], ["Ge", "8b", 0.125, 0.125, 0.625], ["S", "32h", 0.0885, 0.2796, 0.8235]], "relaxed_in": "r²SCAN+rVV10", "starting_structure": "a calculated one from the Alexandria database"}, "values": {"mean_charges_e": {"Cs": 0.84, "Cd": 0.84, "Ge": 1.41, "S": -0.98}, "mean_basin_volumes_Å3": {"Cs": 40.3, "Cd": 20.1, "Ge": 12.6, "S": 35.3}}, "ground_state": {"method": "r²SCAN+rVV10", "program": "our DFT code", "energy_above_hull_meV_per_atom": 43, "magnetic_order": "none"}, "run_times": {"this_property": ["Our DFT code, r²SCAN+rVV10 single point with Bader charges (16 atoms, 80 k-points): 19 s on 16 vCPUs (Intel Xeon)."]}}